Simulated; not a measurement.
{"formula": "Sr3Al2ZrO9", "space_group": "P-3m1", "property": "band gap", "method": {"name": "HSE06, without phonons or spin–orbit coupling", "program": "dft", "known_error": "In our tests HSE06 and r²SCAN disagreed on which magnets are half-metals, as on Co₂MnSi and Co₂FeSi, and we have no test of one spin's gap against measurement."}, "notes": ["HSE06 exaggerates a metal's splitting of the spins, and can make a half-metal of one that really has no such gap, or no moments.", "The calculation keeps the crystal's symmetry, so it could miss a gap that needs orbitals or charges to order, or atoms to pair.", "The remaining notes are on the crystal's structure and ground state.", "r²SCAN can give a metal moments that are too large, or that the real one lacks, and can choose the wrong order."], "caution": "The crystal's structure or ground state is in some doubt; see the notes after the results.", "values": {"band_gap_eV": 0.0, "gap_of_one_spin_eV": 6.57, "sizes_of_the_largest_moments_within_atomic_spheres_μB": {"O": 0.38}}, "structure": {"cell": {"a": 5.533, "c": 6.79}, "sites": [["Sr", "1a", 0, 0, 0], ["Sr", "2d", "1/3", "2/3", 0.3237], ["Al", "2d", "1/3", "2/3", 0.8386], ["Zr", "1b", 0, 0, 0.5], ["O", "3e", 0.5, 0, 0], ["O", "6i", 0.1739, 0.8261, 0.6796]], "relaxed_in": "r²SCAN", "starting_structure": "a calculated one from the Alexandria database"}, "ground_state": {"method": "r²SCAN", "program": "dft", "energy_above_hull_meV_per_atom": 87, "band_gap_eV": 0.0, "magnetic_order": "ferromagnetic"}, "notes_on_the_results": {"notes": ["It is a half-metal in HSE06: the majority spin has a gap of 6.57 eV, with the Fermi level about 0.5 eV above the gap's lower edge.", "In r²SCAN it isn't a half-metal.", "The remaining notes are on the crystal's structure and ground state.", "The ground state's Fermi level lies about 0.6 eV below a gap of about 4.7 eV, with 2 holes between them for every 15 atoms. The crystal's carriers and moments are those of holes in its anions' p bands. A functional without exact exchange spreads such holes too far, and so can a hybrid on the same symmetric structure. A real crystal would probably trap them, on single anions or in bonds between two, and not be a magnetic metal."]}, "run_times": {"this_property": ["HSE06 single point with band energies (15 atoms, 100 k-points, bands at 6 k-points, spin-polarised): 72 s on 16 vCPUs (AMD EPYC)."]}}